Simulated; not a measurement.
{"formula": "Ag2ZrSe2S", "space_group": "C2/m", "property": "orbital make-up of the electronic states", "method": {"name": "r²SCAN, with Löwdin's projections of the states", "program": "our DFT code", "known_error": "In our tests on 61 crystals, our DFT code and VASP agreed within 0.05 eV on a centre and 1 point on a share nine times in ten, but another choice of orbitals often changes a share by 10 to 60% of itself, and typically moves a centre by 0.1 eV, or by 0.3 for an early metal's d and 0.7 for a metal's p."}, "notes": ["Our DFT code projects the states on free atoms' orbitals, made orthogonal by Löwdin's method, and our own script averages over energy, so counts and shares are approximate.", "A shell's centre is the mean energy of the middle 80% of its filled states, over all its element's atoms, and its marks are the means around their 10% and 90% points. Its count includes its share of the bonds, so a formally empty shell has one too.", "Energies are from the valence-band top, and states are counted down to −12 eV, or −17 for Zr 4d, Se 4p and S 3p. A shell may have gaps between its marks, so its centre is a mean and needn't be a level. Weight in a distant band can pull a mark far out, and the centre too.", "The shares of the highest filled and the lowest empty state are means over any states that are degenerate with them. Those within 0.3 eV can differ, since a flatter band nearby can outweigh that state.", "The rest of the states lies in shells that aren't named, such as most elements' outer s, or in no orbital, as between the atoms. Most metals' empty p shells aren't projected on, so their neighbours' counts and shares take in part of that weight.", "These states are calculated without spin–orbit coupling, which would split Se 4p.", "The remaining notes are on the crystal's structure and ground state.", "r²SCAN puts Cu's and Ag's filled d levels too high, so such a compound's gap is typically 0.6 to 1.1 eV too narrow, and can close."], "structure": {"cell": {"a": 19.785, "b": 3.919, "c": 7.277, "beta": 89.63}, "sites": [["Ag", "4i", 0.0234, 0, 0.1815], ["Ag", "4i", 0.3015, 0, 0.5088], ["Zr", "4i", 0.3517, 0, 0.9334], ["Se", "4i", 0.2394, 0, 0.1969], ["Se", "4i", 0.4224, 0, 0.6347], ["S", "4i", 0.1034, 0, 0.879]], "relaxed_in": "r²SCAN", "starting_structure": "a calculated one from the Open Quantum Materials Database"}, "values": {"filled_shells": {"Ag 4d": {"electrons_per_atom": 9.8, "centre_eV": -4.01, "lower_mark_eV": -5.1, "upper_mark_eV": -2.2}, "Zr 4d": {"electrons_per_atom": 2.7, "centre_eV": null, "lower_mark_eV": null, "upper_mark_eV": -1.2}, "Se 4p": {"electrons_per_atom": 4.7, "centre_eV": -2.84, "lower_mark_eV": -5.2, "upper_mark_eV": -0.8}, "S 3p": {"electrons_per_atom": 4.7, "centre_eV": -3.31, "lower_mark_eV": -5.1, "upper_mark_eV": -1.2}}, "shares_within_0.3_eV_of_the_valence_band_top_percent": {"Se 4p": 62, "Ag 4d": 20, "Zr 4d": 12, "S 3p": 3, "the rest": 3}, "shares_within_0.3_eV_of_the_conduction_band_bottom_percent": {"Zr 4d": 73, "S 3p": 6, "Se 4p": 5, "Ag 4d": 2, "the rest": 14}, "shares_of_the_highest_filled_state_percent": {"Se 4p": 60, "Ag 4d": 21, "Zr 4d": 15, "S 3p": 1, "the rest": 2}, "shares_of_the_lowest_empty_state_percent": {"Zr 4d": 72, "S 3p": 7, "Se 4p": 4, "Ag 4d": 1, "the rest": 17}}, "ground_state": {"method": "r²SCAN", "program": "our DFT code", "energy_above_hull_meV_per_atom": 61, "magnetic_order": "none"}, "notes_on_the_results": {"notes": ["Part of Zr 4d lies far down, among the s bands, which pull its lower mark down to −9.3 eV, and can pull its centre too, which comes out at −3.32 eV, so neither is given as a value."]}, "run_times": {"this_property": ["Our DFT code, r²SCAN single point with density of states (12 atoms, 256 k-points, 1,800-point k-mesh for the density of states): 66 s on 16 vCPUs (AMD EPYC)."]}}